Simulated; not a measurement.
{"formula": "C2H5NS", "space_group": "P2_1/c", "property": "electric field gradients and quadrupole couplings", "method": {"name": "r²SCAN+rVV10", "program": "dft", "known_error": "In our tests on 74 crystals, 83 quadrupole couplings of various elements lay typically 10% from the measured ones, and within 25% four times in five, though small ones can be far off."}, "notes": ["The gradients are for atoms at rest. Vzz is the tensor's principal value of largest size. A coupling is the size of eQVzz/h, for the isotope's tabulated quadrupole moment Q (Stone, IAEA, INDC(NDS)-0833, 2021). A site's number counts its element's sites in the structure's order.", "Our tests had no ²H, and no ¹⁴N in a molecule. Where water or a CH₃, NH₃ or NH₄ group turns, a measured coupling is an average, and can be far smaller.", "The remaining notes are on the crystal's structure and ground state.", "In a crystal of molecules, the gap in r²SCAN+rVV10 was typically 35 to 45% narrower than by G₀W₀ in our tests."], "structure": {"cell": {"a": 6.863, "b": 9.775, "c": 10.964, "beta": 100.31}, "sites": [["C", "4e", 0.1648, 0.076, 0.1842], ["C", "4e", 0.2286, 0.0597, 0.0618], ["C", "4e", 0.2703, 0.5909, 0.0101], ["C", "4e", 0.2839, 0.5622, 0.1454], ["H", "4e", 0.0221, 0.128, 0.1735], ["H", "4e", 0.1547, 0.5229, 0.7289], ["H", "4e", 0.1455, 0.6599, 0.9799], ["H", "4e", 0.2495, 0.0025, 0.4548], ["H", "4e", 0.2382, 0.1411, 0.6105], ["H", "4e", 0.274, 0.1394, 0.2438], ["H", "4e", 0.2643, 0.0932, 0.7674], ["H", "4e", 0.3093, 0.6373, 0.6036], ["H", "4e", 0.342, 0.5811, 0.4563], ["H", "4e", 0.404, 0.6437, 0.9943], ["N", "4e", 0.2599, 0.0659, 0.6768], ["N", "4e", 0.3015, 0.5602, 0.5395], ["S", "4e", 0.2096, 0.19, 0.9591], ["S", "4e", 0.3268, 0.6896, 0.2503]], "relaxed_in": "r²SCAN+rVV10", "starting_structure": "a measured one from the Crystallography Open Database"}, "values": {"sites": {"C1": {"Vzz_1e21_V_per_m2": 1.26, "asymmetry": 0.28}, "C2": {"Vzz_1e21_V_per_m2": 4.31, "asymmetry": 0.36}, "C3": {"Vzz_1e21_V_per_m2": 1.13, "asymmetry": 0.19}, "C4": {"Vzz_1e21_V_per_m2": 4.23, "asymmetry": 0.34}, "H1": {"Vzz_1e21_V_per_m2": 2.73, "asymmetry": 0.04, "isotope": "2H", "quadrupole_coupling_size_MHz": 0.188, "highest_NQR_line_MHz": 0.143}, "H2": {"Vzz_1e21_V_per_m2": 2.75, "asymmetry": 0.06, "isotope": "2H", "quadrupole_coupling_size_MHz": 0.19, "highest_NQR_line_MHz": 0.145}, "H3": {"Vzz_1e21_V_per_m2": 2.7, "asymmetry": 0.02, "isotope": "2H", "quadrupole_coupling_size_MHz": 0.187, "highest_NQR_line_MHz": 0.141}, "H4": {"Vzz_1e21_V_per_m2": 2.76, "asymmetry": 0.05, "isotope": "2H", "quadrupole_coupling_size_MHz": 0.191, "highest_NQR_line_MHz": 0.146}, "H5": {"Vzz_1e21_V_per_m2": 2.98, "asymmetry": 0.18, "isotope": "2H", "quadrupole_coupling_size_MHz": 0.206, "highest_NQR_line_MHz": 0.164}, "H6": {"Vzz_1e21_V_per_m2": 2.71, "asymmetry": 0.03, "isotope": "2H", "quadrupole_coupling_size_MHz": 0.187, "highest_NQR_line_MHz": 0.142}, "H7": {"Vzz_1e21_V_per_m2": 3.07, "asymmetry": 0.16, "isotope": "2H", "quadrupole_coupling_size_MHz": 0.212, "highest_NQR_line_MHz": 0.167}, "H8": {"Vzz_1e21_V_per_m2": 2.97, "asymmetry": 0.18, "isotope": "2H", "quadrupole_coupling_size_MHz": 0.205, "highest_NQR_line_MHz": 0.163}, "H9": {"Vzz_1e21_V_per_m2": 3.2, "asymmetry": 0.15, "isotope": "2H", "quadrupole_coupling_size_MHz": 0.221, "highest_NQR_line_MHz": 0.174}, "H10": {"Vzz_1e21_V_per_m2": 2.73, "asymmetry": 0.03, "isotope": "2H", "quadrupole_coupling_size_MHz": 0.188, "highest_NQR_line_MHz": 0.143}, "N1": {"Vzz_1e21_V_per_m2": -4.49, "asymmetry": 0.45, "Vzz_axis": "at 89° to the line to its nearest atom, an H", "isotope": "14N", "quadrupole_coupling_size_MHz": 2.22, "highest_NQR_line_MHz": 1.91}, "N2": {"Vzz_1e21_V_per_m2": -4.53, "asymmetry": 0.42, "Vzz_axis": "at 90° to the line to its nearest atom, an H", "isotope": "14N", "quadrupole_coupling_size_MHz": 2.24, "highest_NQR_line_MHz": 1.91}, "S1": {"Vzz_1e21_V_per_m2": 18.4, "asymmetry": 0.73, "isotope": "33S", "quadrupole_coupling_size_MHz": 30.9, "highest_NQR_line_MHz": 16.8}, "S2": {"Vzz_1e21_V_per_m2": 18.4, "asymmetry": 0.75, "isotope": "33S", "quadrupole_coupling_size_MHz": 30.8, "highest_NQR_line_MHz": 16.8}}}, "ground_state": {"method": "r²SCAN+rVV10", "program": "dft", "energy_above_hull_meV_per_atom": 86, "magnetic_order": "none"}, "notes_on_the_results": {"notes": ["By Löwdin's projections, N1's p orbital along the axis of Vzz holds 1.54 electrons, and the two across it 1.30 each on average; N2's p orbital along the axis of Vzz holds 1.54 electrons, and the two across it 1.30 each on average. These counts move charge from anions to cations, so they compare only between sites with like neighbours, and to about 0.03 electron. In our tests such counts followed large changes of a gradient, but not always those of about 10%."]}, "run_times": {"this_property": ["r²SCAN+rVV10 single point with electric field gradients (72 atoms, 60 k-points): 19 s on 16 vCPUs (AMD EPYC).", "r²SCAN+rVV10 single point (72 atoms, 60 k-points): 32 s on 16 vCPUs (AMD EPYC).", "Together these used 14 vCPU-minutes."]}}